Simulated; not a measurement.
{"property": "capture of carriers at a defect's level", "host": "zinc-blende GaAs", "formula": "GaAs", "space_group": "F-43m", "defect": "Si on a site of As next to a vacancy of Ga", "symbol": "Si_As–v_Ga", "level": "(-1/-2)", "series": ["Capture at the levels of Si_As–v_Ga in zinc-blende GaAs", "Capture at the (-1/-2) level of Si_As in zinc-blende GaAs, alone and with a neighbouring defect", "Capture at the (-1/-2) level of v_Ga in zinc-blende GaAs, alone and with a neighbouring defect"], "method": "Every value is calculated by DFT, and not measured, in our plane-wave PAW DFT code. Each is under its method's name: the screened hybrid HSE06; DD-r²SCAN, which is r²SCAN with a share of 1/ε∞ = 0.086 of unscreened exact exchange; the middle-range hybrid HISS; or plain r²SCAN, whose gap is too narrow. The cell has 216 sites, on r²SCAN's lattice, with one mean-value k-point and smooth cutoffs centred on 300 eV (HSE06 and HISS) and 360 eV (DD-r²SCAN and r²SCAN). The defect's runs and the band edges take large frozen cores for As. Each charge's start came from a search of many sites, shapes and spins in r²SCAN and HSE06, on an earlier build. HSE06 relaxed those starts. To find two states that a downhill path joins, one charge's structure is then given the other charge and relaxed. Each method relaxed both states at those spins, and followed each along the line through the minima, with closed shells kept unpolarised. Lower electronic states were searched for at both minima's structures, and not at the other points. The points take a looser SCF tolerance than the default, which moved a test's energy by under 0.2 meV. Where the carrier leaves its orbital on the defect, the difference of the two curves is extended as a straight line. Levels have Kumagai and Oba's correction (Phys. Rev. B 89, 195205), and count from that method's own band edges. The ions beyond the cell are added, as a second vibration that a point charge displaces, to the relaxation energies, Huang–Rhys factors, light, barriers and cross-sections. Cross-sections follow Alkauskas, Yan and Van de Walle (Phys. Rev. B 90, 075202), on each method's anharmonic curves. All take HSE06's electron–phonon coupling with the bands within 26 meV of the edge, uncorrected for the cell's charge, and a point charge's Sommerfeld factor at HSE06's harmonic mean mass. That analysis is by our own code. There is no spin–orbit coupling, dispersion term, vibrational entropy or narrowing of the gap by vibrations.", "lab_check": {"result": "This kind missed most of the marks that were set before it was compared with measurements. Only its levels passed. The figures are HSE06's, mostly for Si, Ge and GaN, and no gate oxide or silicon nitride was checked.", "levels": "Passed in HSE06 and DD-r²SCAN, and missed in the other two. 55 of 57 were found, and missed by 0.13 eV on average (10% of the gap), and by up to 0.67. DD-r²SCAN's missed by 0.13, HISS's by 0.18 and r²SCAN's by 0.28. Differences within a host missed by 0.14 eV, which is 90% of their mean size, though those over 0.2 eV had the right sign in 93% of pairs. The only three in oxides (Ga₂O₃ and ZnO) were all about 0.4 eV too shallow (34 to 71% of their depth). HSE06's gaps of GaN and AlN are 8% too narrow, and the other hybrids' 5 to 16% too wide. Oxides' gaps may be further off.", "relaxation_energies": "Missed. 20 were too large by 0.17 eV on average (53% of the measured mean), as an offset and not a factor, and the other hybrids' were larger still. In GaN about 0.07 eV of that comes from how the measured ones are defined. Changes within a host were good to 28%, and those over 0.1 eV had the right sign in 96% of pairs. Ten phonon energies were 37% too low, largely as they leave out the ions beyond the cell.", "light": "Missed. All 16 energies were too low, by 0.45 eV on average (17%; DD-r²SCAN's missed by 12% and HISS's by 11%) and by up to 1.3 in ZnO, though changes over 0.2 eV within a host all had the right sign. Ten widths in GaN were within 11% on average, but their order was unreliable.", "cross_sections": "Missed badly. 30 of 44 got a value. The 16 that release under three times their relaxation energy were off by a median factor of 10, and by up to 10⁵. The other 14 were off by a median factor of about 6,000, and by up to 10¹⁰ or more, nearly all too low, as were all 7 at attractive centres.", "barriers": "Missed. The cross-sections' own had a value for only 11, which missed by 0.02 eV on average, or as much as their size. Of the 16 classical barriers on the curves, 8 were under 0.1 eV, and the rest were 0.12 to 2.3 eV. So a high barrier or a small cross-section here doesn't show that the real capture is slow."}, "known_error": "A random sample, of 69 levels of 25 defects, was repeated in HSE06 in a cell about twice as large, at one k-point. In gaps over 2 eV the levels moved by 0.3% of the gap on average, the relaxation energies by 1.5% of their mean and the barriers by 5% of theirs. In narrower gaps those were 1.3%, 7% and 27%, the last mostly in a few cases. Cross-sections typically moved under twofold, but at worst by over 10⁵ (in Ge). By the later, fuller set of those repeats, about one in nine distances between the minima, and one in seven Huang–Rhys factors, moved by 10% or more. Searching 26 crossings in all coordinates changed their barriers by about 20% of their mean, and lowered 5 by over 0.1 eV. In a small cell, VASP's HSE06 repeated 172 sums of the two relaxation energies to 0.3% of their mean in the wider gaps, and to 0.5% in the narrower. In one more it ended in another electronic state, and was 55% higher. A barrier that rests on an extended curve is rough. Searching 61 defects again, with three times the random moves, found a lower state at 7 of their 183 stable charges (4%).", "definitions": "Q is the mass-weighted distance along the straight line from the higher charge's minimum (x = 0) to the lower's (x = 1). A charge's relaxation energy is its energy at the other's structure above its own minimum. Its phonon energy is from the cell's curvature along Q about that minimum, and its Huang–Rhys factor counts the phonons in its relaxation. A barrier on the curves is the least classical energy at which the two states meet, with the carrier at its band's edge. Tunnelling or a crossing off the line can make a real activation energy far lower, and a repulsive centre's field adds to it. Marcus's is (released − λ)²/4λ, for the mean relaxation energy λ, where the two are within twofold. A capture is inverted if it releases more than the final charge's relaxation energy. Light's energies are vertical ones, between the level and that band's edge. They're given where they lie in the gap and both charges keep the carrier on the defect, and don't show that it glows. A width is at half height, for a Gaussian. It takes one vibration along the line for all those in the cell, and so is narrower than they would give wherever soft and stiff ones both take part. A cross-section is for direct capture by many phonons alone, into one final structure, and is the coefficient over √(3kT/m), with the density-of-states mass. It leaves out capture through excited or hydrogen-like states, other vibrations, Auger capture and light, so a real one can be far larger. The carrier is taken to be in its band, though many oxides trap holes by themselves. A host's atom between the sites, with an empty site beside it, has sometimes just swung aside by about 1 Å, with its bonds whole. A small v is a vacancy.", "notes_with_values_in_HSE06_unless_they_name_another_method": ["Some of these results are doubtful; see the notes after them."], "band_gap_eV": {"HSE06": 1.35, "DD-r²SCAN": 1.35, "HISS": 1.72, "r²SCAN": 0.96}, "level_above_valence_band_eV": {"HSE06": 0.43, "DD-r²SCAN": 0.46, "HISS": 0.62, "r²SCAN": 0.32}, "distance_between_the_minima_u½Å": {"HSE06": 2.39, "DD-r²SCAN": 2.19, "HISS": 4.0, "r²SCAN": 1.69}, "longest_move_of_an_atom_Å": {"HSE06": 0.1, "DD-r²SCAN": 0.09, "HISS": 0.33, "r²SCAN": 0.07}, "part_of_each_relaxation_energy_from_ions_beyond_the_cell_eV": 0.01, "states": [{"charge": -1, "net_spin_μB": 1, "structure_in_HSE06": "One Si lies on a 4-fold site of As, with 3 Ga at 2.40 to 2.41 Å. A 4-fold site of Ga is empty, 2.61 Å from the Si.", "relaxation_energy_eV": {"HSE06": 0.09, "DD-r²SCAN": 0.09, "HISS": 0.2, "r²SCAN": 0.06}, "phonon_energy_meV": {"HSE06": 11, "DD-r²SCAN": 12, "HISS": 12, "r²SCAN": 11}, "Huang_Rhys_factor": {"HSE06": 7.4, "DD-r²SCAN": 6.5, "HISS": 16.0, "r²SCAN": 4.2}}, {"charge": -2, "net_spin_μB": 0, "structure_in_HSE06": "One Si lies on a 4-fold site of As, with 3 Ga at 2.41 Å. A 4-fold site of Ga is empty, 2.54 Å from the Si.", "relaxation_energy_eV": {"HSE06": 0.13, "DD-r²SCAN": 0.12, "HISS": 0.35, "r²SCAN": 0.08}, "phonon_energy_meV": {"HSE06": 13, "DD-r²SCAN": 13, "HISS": 13, "r²SCAN": 13}, "Huang_Rhys_factor": {"HSE06": 9.3, "DD-r²SCAN": 8.1, "HISS": 25.0, "r²SCAN": 5.0}}], "electron_capture": {"reaction": "Si_As–v_Ga(-1) + e⁻ → Si_As–v_Ga(-2)", "centre": "repulsive", "energy_released_eV": {"HSE06": 0.92, "DD-r²SCAN": 0.88, "HISS": 1.1, "r²SCAN": 0.64}, "barrier_rests_on_an_extended_curve_in": "HISS", "barrier_on_the_curves_eV": {"HSE06": 0.86, "DD-r²SCAN": 0.85, "HISS": 0.43, "r²SCAN": 0.56}, "Marcus's_barrier_eV": {"HSE06": 1.46, "DD-r²SCAN": 1.5, "HISS": 0.62, "r²SCAN": 1.19}, "emitted_light_eV": {"HSE06": 0.79, "DD-r²SCAN": 0.77, "HISS": 0.75, "r²SCAN": 0.56}, "its_width_at_0_K_eV": {"HSE06": 0.11, "DD-r²SCAN": 0.11, "HISS": 0.17, "r²SCAN": 0.09}, "absorbed_light_that_frees_the_carrier_eV": {"HSE06": 1.02, "DD-r²SCAN": 0.97, "HISS": 1.3, "r²SCAN": 0.69}, "doubts_on_the_cross_section": "In HSE06 the capture releases over three times its relaxation energy, where one vibration gives far too little, and other routes usually take over. The coupling along the line is very weak, as it is where symmetry forbids it, so other vibrations, or a band just past the edge, may carry the capture. The coupling is that of one of several orbitals of nearly the same energy, so the carrier's own may differ.", "direct_multiphonon_cross_section_at_300_K_cm²": {"HSE06": "under 1e-24", "DD-r²SCAN": "under 1e-24", "r²SCAN": "under 1e-24"}, "in_HSE06": {"coupling_eV_per_u½Å": 0.0, "coupling_taken_at": "Si_As–v_Ga(-2)", "Sommerfeld_factor_at_300_K": 0.24}}, "hole_capture": {"reaction": "Si_As–v_Ga(-2) + h⁺ → Si_As–v_Ga(-1)", "centre": "attractive", "energy_released_eV": {"HSE06": 0.43, "DD-r²SCAN": 0.46, "HISS": 0.62, "r²SCAN": 0.32}, "barrier_rests_on_an_extended_curve_in": "HSE06, DD-r²SCAN, HISS and r²SCAN", "barrier_on_the_curves_eV": {"HSE06": 0.41, "DD-r²SCAN": 0.58, "HISS": "0.3 to 0.7, by where the extension begins", "r²SCAN": 0.39}, "Marcus's_barrier_eV": {"HSE06": 0.22, "DD-r²SCAN": 0.32, "HISS": 0.11, "r²SCAN": 0.24}, "emitted_light_eV": {"HSE06": 0.33, "DD-r²SCAN": 0.38, "HISS": 0.42, "r²SCAN": 0.26}, "its_width_at_0_K_eV": {"HSE06": 0.08, "DD-r²SCAN": 0.08, "HISS": 0.08, "r²SCAN": 0.07}, "absorbed_light_that_frees_the_carrier_eV": {"HSE06": 0.56, "DD-r²SCAN": 0.58, "HISS": 0.97, "r²SCAN": 0.4}, "doubts_on_the_cross_section": "In HSE06 the capture releases over three times its relaxation energy, where one vibration gives far too little, and other routes usually take over. An attractive centre often captures much faster through its hydrogen-like states.", "direct_multiphonon_cross_section_at_300_K_cm²": {"HSE06": 3.5e-17, "DD-r²SCAN": 1.2e-18, "r²SCAN": 1.3e-16}, "its_range_among_the_hybrids_in_decades": 1.5, "in_HSE06": {"coupling_eV_per_u½Å": 0.028, "coupling_taken_at": "Si_As–v_Ga(-1)", "Sommerfeld_factor_at_300_K": 8.7, "coefficient_at_300_K_cm³_per_s": 5.4e-10, "cross_section_cm²": {"150 K": 1.2e-18, "450 K": 3.4e-16}, "its_activation_energy_near_300_K_eV": 0.15}}, "agreement_between_methods": {"the_level_lies": {"in the gap's lower half": "HSE06, DD-r²SCAN, HISS and r²SCAN"}, "the_lower_barrier_on_the_curves_is": {"the hole's": "HSE06, DD-r²SCAN and r²SCAN"}, "the_electron's_capture_is": {"inverted": "HSE06, DD-r²SCAN, HISS and r²SCAN"}, "the_hole's_capture_is": {"inverted": "HSE06, DD-r²SCAN, HISS and r²SCAN"}, "range_of_λ_among_the_hybrids_as_percent_of_its_mean": 106}, "atoms_in_HSE06": {"orbital_that_takes_the_carrier": "By Löwdin's projections at x = 0.5 and one k-point, which can make like atoms differ, it has 19% on As3 (mostly p) and 19% on As2 (mostly p), and 22% on the half of the atoms that is furthest from the defect.", "bonds_and_near_distances_that_change_most_Å_from_-1_to_-2": ["As3–Si1 3.916 → 3.777", "As2–Si1 3.913 → 3.777", "As1–As3 3.602 → 3.549", "Ga5–As2 2.469 → 2.425", "Ga6–As3 2.469 → 2.425", "Ga6–As5 2.461 → 2.483", "Ga5–As4 2.462 → 2.483", "As6–Ga5 2.486 → 2.465", "Ga6–As7 2.486 → 2.465"], "shortest_distances_between_a_vacancy's_neighbours_Å": ["As–As 3.60 → 3.55 (4.01 in the perfect crystal)", "As–As 3.60 → 3.55 (4.01 in the perfect crystal)", "As–As 3.59 → 3.58 (4.01 in the perfect crystal)", "As–Si 3.83 → 3.78 (4.01 in the perfect crystal)", "As–Si 3.91 → 3.78 (4.01 in the perfect crystal)", "As–Si 3.92 → 3.78 (4.01 in the perfect crystal)"], "columns": "atom | place at x = 0, in Å from the defect's middle | move to x = 1, in Å | moments at x = 0 and 1, in μB | Bader charges likewise", "nearest_atoms": ["Si1 | 0.75 0.75 0.75 | -0.04 -0.04 -0.04 | 0.00 0.00 | -0.13 -0.11", "As1 | -1.95 0.53 -1.96 | -0.01 0.01 0.00 | 0.01 0.00 | -0.68 -0.67", "As2 | -1.98 -2.04 0.56 | 0.01 0.09 0.00 | 0.23 0.00 | -0.63 -0.67", "As3 | 0.56 -2.05 -1.98 | 0.00 0.09 0.02 | 0.24 0.00 | -0.63 -0.67", "Ga1 | 2.04 -0.82 2.04 | -0.01 -0.01 -0.01 | 0.00 0.00 | 0.66 0.66", "Ga2 | 2.02 2.04 -0.83 | -0.01 -0.04 -0.01 | 0.01 0.00 | 0.66 0.66", "Ga3 | -0.83 2.04 2.02 | -0.01 -0.04 -0.01 | 0.01 0.00 | 0.66 0.66", "Ga4 | -0.71 -3.51 -3.50 | 0.05 0.04 0.03 | 0.01 0.00 | 0.79 0.78", "Ga5 | -3.52 -0.77 2.01 | -0.02 -0.07 0.02 | 0.03 0.00 | 0.78 0.77", "Ga6 | 2.01 -0.77 -3.52 | 0.02 -0.07 -0.02 | 0.03 0.00 | 0.78 0.77", "As4 | -4.97 0.68 0.64 | 0.00 -0.01 0.02 | 0.01 0.00 | -0.82 -0.82", "As5 | 0.64 0.68 -4.97 | 0.02 -0.01 0.00 | 0.01 0.00 | -0.82 -0.82", "As6 | -4.97 -2.17 3.47 | -0.03 -0.01 0.03 | 0.04 0.00 | -0.80 -0.82", "As7 | 3.47 -2.17 -4.97 | 0.03 -0.01 -0.03 | 0.04 0.00 | -0.80 -0.82"]}, "curves_in_HSE06": {"columns": "x | Q in u½Å | the cell's energy in eV above its own minimum, of Si_As–v_Ga(-1) | of Si_As–v_Ga(-2). Brackets mark a point that the curve leaves out, as one charge's electrons are changing their state there or before it, and a dash one that wasn't obtained.", "points": ["-5.00 | -11.96 | 2.586 | (3.912)", "-3.69 | -8.81 | 1.398 | 2.470", "-2.46 | -5.89 | 0.612 | 1.366", "-1.28 | -3.05 | 0.157 | 0.592", "0.00 | 0.00 | 0.000 | 0.114", "0.25 | 0.60 | 0.005 | 0.064", "0.50 | 1.20 | 0.021 | 0.029", "0.75 | 1.79 | 0.046 | 0.007", "1.00 | 2.39 | 0.080 | 0.000", "2.12 | 5.06 | (0.329) | 0.137", "3.33 | 7.97 | (0.821) | 0.594", "4.60 | 11.00 | – | 1.394", "5.95 | 14.22 | – | 2.595"]}, "host_crystal": {"primitive_cell_Å": ["2.8340 -2.8341 0.0000", "-2.8340 0.0000 -2.8340", "2.8340 2.8341 0.0000"], "supercell_matrix": [[3, 6, 3], [3, 0, 3], [3, 0, -3]], "nearest_image_Å": 17, "means_over_directions_in_r²SCAN": {"optical_permittivity": 11.67, "static_permittivity": 13.6, "mean_longitudinal_optical_phonon_meV": 36}, "masses_of_one_band_and_valley_in_HSE06": {"electron": {"density_of_states": 0.061, "harmonic_mean": 0.061}, "hole": {"density_of_states": 0.58, "harmonic_mean": 0.13}}}, "notes_on_the_results": {"notes_with_values_in_HSE06_unless_they_name_another_method": ["Si_As–v_Ga(-1) is never the lowest charge (a negative U), by at least 0.13 eV: 0 and -2 are equal at 0.55 eV from the valence band's edge.", "In HISS an atom ended over 0.25 Å from its start, so the values are for another structure than HSE06's.", "In r²SCAN part of the carrier's orbital lies far from the defect's middle, so its values may depend on the cell's size.", "In this host bonds that should be equal can come out slightly unequal. "]}, "run_times": ["HSE06 relaxation and search for lower electronic states in our DFT code, 3 runs (215 atoms): 26 to 39 s each on one H100.", "HSE06 in our DFT code: both charges' relaxations, the points of both curves, and the searches for lower electronic states (215 atoms): 254 s on one H100.", "HSE06 relaxation of the perfect supercell, and band edges in the primitive cell, in our DFT code (216 atoms): 13 s on one H200.", "HSE06 electron–phonon couplings with the band edges in our DFT code (215 atoms): 204 s on one H100.", "DD-r²SCAN in our DFT code: both charges' relaxations, the points of both curves, and the searches for lower electronic states (215 atoms): 328 s on one H100.", "DD-r²SCAN relaxation of the perfect supercell, and band edges in the primitive cell, in our DFT code (216 atoms): 17 s on one H100.", "HISS in our DFT code: both charges' relaxations, the points of both curves, and the searches for lower electronic states (215 atoms): 347 s on one H100.", "HISS relaxation of the perfect supercell, and band edges in the primitive cell, in our DFT code (216 atoms): 24 s on one H100.", "r²SCAN in our DFT code: both charges' relaxations, the points of both curves, and the searches for lower electronic states (215 atoms): 1,920 s on 32 vCPUs (Intel Xeon 6975P-C).", "r²SCAN relaxation of the perfect supercell, and band edges in the primitive cell, in our DFT code (216 atoms): 34 s on 32 vCPUs (AMD EPYC)."]}